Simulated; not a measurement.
{"formula": "SrO2", "space_group": "Pnma", "property": "doping limits", "method": {"name": "r²SCAN supercells of the charged native defects, at one k-point, corrected for their size, and set against HSE06's band edges", "program": "VASP 6.6.1, with our DFT code for the band edges and the permittivity, and pydefect 0.10.1 for the correction", "known_error": "Where two crystals' limits differed by 0.75 eV or more, the one with the lower value had reached the higher measured carrier density in 26 of 26 p-type pairs, mostly against three oxides, and 36 of 47 n-type ones, and in wide gaps the limits can be too hopeful by 0.7 eV or more."}, "notes": ["The limits are from vacancies of Sr and O; the vacancy of a whole O₂ group; interstitial Sr and O; the antisites Sr on O and O on Sr. Net charges are in brackets, with any spin. The elements' usual charges are no guide here, so each is taken with its electrons paired at growing charges of both signs, up to one that is too great for it, and beyond 4 only as far as its ions' full charges lead. One that involves only Sr keeps its usual charge, though. Unpaired electrons are tried where one of those states has a level for them. A listed state needn't be the defect's stable one anywhere in the gap, and at a high charge may include carriers that the host traps beside it. A defect that rebuilds its bonds in a way that wasn't calculated may cost less, which would make a limit too hopeful. No group was calculated as an interstitial. The supercell has 48 atoms, and its images lie 9.8 Å apart. There, at one mean-value k-point, away from Γ, VASP relaxed 43 defect structures with PBEsol, and then, with r²SCAN, each defect's best at each charge that it held. A relaxation stops, often at its first step in the second functional, once it is predicted to gain under 4 meV more in the first or 8 meV in the second, and that gain is counted. One that runs out of steps may have up to 50 meV left. The size correction (after Kumagai and Oba) uses a static permittivity of 7.8 to 10.2 by axis.", "A limit is the Fermi level at which the first of these native defects costs nothing, and says nothing of whether a dopant dissolves or is shallow.", "Aligned by the mean electrostatic potential, HSE06's valence-band top lies 0.86 eV below r²SCAN's, and its conduction-band bottom 0.69 eV above r²SCAN's, whose gap is 2.70 eV with the supercell's settings. HSE06 can make a gap this wide too narrow, and both limits too hopeful. In our tests the limits were up to 0.7 eV too hopeful in main-group oxides and nitrides, and the gaps fell shortest in salts, while those of titanates and a tantalate were about right. The chemical potentials are bounded by the crystal's competing phases, calculated in our DFT code with r²SCAN at 0 K, and by O₂ at 1000 K and 1 bar, with free energies from CODATA and the NIST-JANAF tables. Any lower form of its own formula is ignored.", "The remaining notes are on the crystal's structure and ground state.", "The crystal's structure is within 0.1 Å of space group Immm.", "The gap in r²SCAN is typically 20 to 30% too narrow, by our tests."], "caution": "The crystal's structure or ground state is in some doubt; see the notes after the results.", "structure": {"cell": {"a": 8.462, "b": 4.896, "c": 4.402}, "sites": [["Sr", "4c", 0.125, 0.25, 0.2427], ["O", "4c", 0.3705, 0.25, 0.574], ["O", "4c", 0.3798, 0.25, 0.9135]], "relaxed_in": "r²SCAN", "starting_structure": "a calculated one from the Materials Project"}, "values": {"host_band_gap_eV": 4.25, "p_type_limit_above_valence_band_eV": null, "n_type_limit_below_conduction_band_eV": null, "growth_for_these_limits": "the one that needs the least gas"}, "ground_state": {"method": "r²SCAN", "program": "our DFT code", "energy_above_hull_meV_per_atom": 23, "magnetic_order": "none"}, "notes_on_the_results": {"notes": ["p-type limit: not settled, since the whole cell rearranged around interstitial Sr (2+), which might pin first. The structures that did settle put it at −0.28 eV or more, counted from the valence-band top into the gap. Only with the Fermi level at that value would the O₂ vacancy (2+) cost nothing. This is with chemical potentials, counted from the elements at 0 K, of −5.68 eV for Sr and −0.27 eV for O, in equilibrium with solid SrO from the Materials Project. By these energies the crystal can't form from O₂ at 1000 K and 1 bar (−1.10 eV for O), so the growth that needs the least of that gas is taken, whether or not it is the best. For p-type doping it is usually the worst.", "In that growth, with the Fermi level at the valence-band top, the formation energies, in the order in which the donors would pin it, are 0.56 eV for the O₂ vacancy (2+) and 1.39 eV for the O₂ vacancy (3+, spin 1/2). Where a defect costs more at a greater charge, by these energies it never takes that charge with the Fermi level in the gap. For Sr on O (2+) there is only a rough estimate from PBEsol, by which it would pin the Fermi level later. Around the O₂ vacancy (2+), its 2 nearest Sr (at first 2.45 Å away) move about 0.1 Å outwards, counted from where the group's middle was.", "n-type limit: not settled, since the whole cell rearranged around one form of the O vacancy (4−) and O on Sr (4−), which might pin first. The structures that did settle put it at 2.10 eV or more, counted from the conduction-band bottom into the gap. With the Fermi level at that value, the Sr vacancy (2−) costs nothing. This is in the same growth.", "In that growth, with the Fermi level at the conduction-band bottom, the formation energies, in the order in which the acceptors would pin it, are −4.20 eV for the Sr vacancy (2−), −3.69 eV for O on Sr (2−), −5.44 eV for the O vacancy (3−, spin 1/2), −5.05 eV for interstitial O (3−, spin 1/2), −6.65 eV for the O vacancy (4−), −2.80 eV for interstitial O (2−), −4.91 eV for interstitial O (4−), −0.83 eV for interstitial O (−, spin 1/2), −1.30 eV for the O vacancy (2−), −0.39 eV for the Sr vacancy (−, spin 1/2) and −0.37 eV for the O vacancy (−, spin 1/2). Where a defect costs more at a greater charge, by these energies it never takes that charge with the Fermi level in the gap. For the O₂ vacancy (2−), the O₂ vacancy (4−), Sr on O (2−) and Sr on O (4−) there is only a rough estimate from PBEsol, by which each would pin the Fermi level later. Around the Sr vacancy (2−), one O atom nearby moves 1.0 Å away from the site, and then has 1 O at 1.48 Å, while 3 other O atoms move 0.8 to 1.0 Å away from the site.", "The O vacancy (2+), the O vacancy (+), the O₂ vacancy (4+), interstitial O (2+), interstitial O (+), Sr on O (4+), Sr on O (3+), O on Sr (2+) and O on Sr (+) are left out, since each doesn't hold that charge here, and takes electrons from the valence band or from distant atoms. Whether a defect holds a charge was tested only in PBEsol or r²SCAN, so a state that is left out might be held with the Fermi level between r²SCAN's band edge and HSE06's. A hole or an electron in a wide orbital that is made of a band's own states is taken to move with that band's edge from r²SCAN to HSE06. The formation energies above include that change, which is 0.86 eV for the O₂ vacancy (3+, spin 1/2) and 0.86 eV for the Sr vacancy (−, spin 1/2).", "The remaining notes are on the crystal's structure and ground state.", "The crystal's relaxation moved far from the starting structure.", "The crystal lies 23 meV per atom above another structure of this formula, one from OQMD in space group C2/c.", "Another structure of this formula, a measured one (COD 1010114) in space group I4/mmm, lies 13 meV per atom below the crystal."]}, "run_times": {"this_property": ["Our DFT code, r²SCAN single point, 2 runs (12 atoms): 8 s (48 k-points) and 10 s (216 k-points) on 4 vCPUs (AMD EPYC).", "Our DFT code, HSE06 single point with band energies (12 atoms, 75 k-points, bands at 3 k-points): 46 s on 16 vCPUs (AMD EPYC).", "Our DFT code, r²SCAN single point with band energies (12 atoms, 108 k-points, bands at 4 k-points): 9 s on 4 vCPUs (AMD EPYC).", "Our DFT code, r²SCAN DFPT Γ-point phonons, permittivity and Born charges with their ground state (12 atoms, 72 k-points, further k-points of its own for the field's response): 20 s on 16 vCPUs (AMD EPYC).", "pydefect, finite-size charge corrections, 58 runs: 2 to 3 s each on 4 vCPUs, summing to 2.1 min.", "Our DFT code, r²SCAN DFPT permittivity and Born charges with their ground state (12 atoms, 72 k-points, further k-points of its own for the field's response): 10 s on 16 vCPUs (AMD EPYC).", "Our DFT code, RPA@r²SCAN dielectric matrix at one q-point with its ground state (12 atoms, 4 k-points, 761 empty bands, 150 eV screening cutoff): 13 s on 16 vCPUs (AMD EPYC).", "Our DFT code, DD-RSH-CAM single point (12 atoms, 75 k-points): 27 s on 16 vCPUs (AMD EPYC).", "Our DFT code, DD-RSH-CAM's screened stand-in single point with band energies (12 atoms, 75 k-points, bands at 3 k-points): 52 s on 16 vCPUs (AMD EPYC).", "Its runs, timed or not, include those on the perfect crystal, and any on an element, but not those behind its hull of competing phases."]}}